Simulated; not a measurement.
{"formula": "ScI2Br", "space_group": "Immm", "property": "band gap", "method": {"name": "HSE06, without phonons or spin–orbit coupling, but for the values that name the coupling", "program": "dft", "known_error": "In our tests on 150 semiconductors to which it gave 1 to 4 eV, HSE06 missed the measured gap by 0.3 eV on average, and was up to about 1 eV too narrow in ionic ones."}, "notes": ["HSE06's band edges were sought on its k-mesh, at points where the ground state's bands lie at or near their edges, and where its own levels pointed to a narrower gap. So a place that symmetry doesn't fix is usually taken from those bands, and is only rough.", "The change that spin–orbit coupling makes to the gap is from HSE06 made self-consistent with it.", "In our tests on 16 gaps under 4 eV, HSE06 with the coupling was 0.2 eV narrower than measured on average, and it can be 1 eV narrower in an ionic crystal.", "Coordinates of k are in the reciprocal axes of the conventional cell."], "caution": "The crystal's structure or ground state is in some doubt; see the notes after the results.", "structure": {"cell": {"a": 4.073, "b": 5.277, "c": 13.102}, "sites": [["Sc", "2a", 0, 0, 0], ["I", "4j", 0.5, 0, 0.1553], ["Br", "2d", 0.5, 0, 0.5]], "relaxed_in": "r²SCAN+rVV10", "starting_structure": "a calculated one from the Alexandria database"}, "values": {"band_gap_eV": 2.59, "gap_type": "indirect", "valence_top_at": "near k = (0, 0.39, 0.99)", "conduction_bottom_at": "zone-boundary point k = (0, 0, 1)", "least_direct_gap_eV": 2.69, "least_direct_gap_at": "near k = (0, 0.37, 1)", "band_gap_with_spin_orbit_eV": 2.42, "least_direct_gap_with_spin_orbit_eV": 2.61}, "ground_state": {"method": "r²SCAN+rVV10", "program": "dft", "energy_above_hull_meV_per_atom": 60, "band_gap_eV": 1.86, "band_gap_with_spin_orbit_eV": 1.75, "magnetic_order": "none"}, "notes_on_the_results": {"notes": ["The remaining notes are on the crystal's structure and ground state.", "The crystal's relaxation moved far from the starting structure.", "The crystal's relaxation began in space group C2/m with 4 atoms in the primitive cell, and ended within 0.03 Å of the higher symmetry of space group Immm."]}, "run_times": {"this_property": ["HSE06 single point with band energies, 2 runs (4 atoms): 9 s (36 k-points, bands at 2 k-points) and 13 s (72 k-points, bands at 4 k-points) on 16 vCPUs (Intel Xeon).", "HSE06+SOC single point with band energies (4 atoms, 36 k-points, bands at 2 k-points): 51 s on 16 vCPUs (Intel Xeon).", "Together these used 19 vCPU-minutes."]}}